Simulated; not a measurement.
{"series": "A molecule breaks one of a surface atom's bonds (the etchant: H₂O; the surface: Ge(111), with one H on each top Ge atom; the site: 1; the bond: to *Ge (a back bond); the atom's end groups: H; the atom's bonds to the solid: 3)", "what_changes": "the proton's relay", "about": "These values are gathered from the members' own records, and the series may have further members that aren't given here. A pair of members is compared in the methods that have both. The methods disagree on it if two put it in opposite orders, each by more than any stated margin, and it's otherwise too close to tell if one is within that margin. Signs are counted likewise. A percentage is null where the mean size is within the margin. Agreement between methods doesn't show that they're right.", "quantities": [{"quantity": "the barrier from the lowest earlier minimum on the surface to the saddle, in eV", "methods_and_checks": ["Plane-wave PAW DFT on slabs in VASP 6.6.1, with no zero-point terms. A learned potential proposed the structures, r²SCAN+rVV10 converged them, and any other method is a single point on those. Where 17 saddles from the same search were set against experiments, mostly for small molecules on silicon and metals, r²SCAN+rVV10's energy from the gas was off by 0.38 eV on average (70% of their mean size), and too low in 16. Against seven measured activation energies of eliminations from silanes, halodisilanes and germanes in the gas, r²SCAN+rVV10 with zero-point terms was off by 0.18 eV on average (8%), and missed our mark on the changes between like reactions (0.28 eV off, or about 100% of their mean size). On those molecules ωB97M-V (7%) and CCSD(T) (5%) met our marks. The highest step of one atom's removal didn't predict the measured activation energies of eight whole etches of Si and SiO₂, and missed our mark. Three of those, all by halogens or their atoms, had a stage for which no path to a stable product was found, and the other five were off by 0.8 eV on average (about 80%). These checks, and any counts of repeated searches, are from calculations in our DFT code, another code. The quickest 26 of 28 steps that were searched afresh in both codes had the same sort of outcome, though in one a search found only a part of the path. Their r²SCAN+rVV10 barriers and other energies differed by a mean 0.018 eV (under 2%), and by at most 0.05 eV but for two reaction energies (0.13 and 0.28 eV), whose searches probably found different products. The other 2 weren't compared. RPBE has no dispersion term, so can put a state that dispersion binds, as it does a large adsorbed molecule, far too high. The methods' agreement is therefore also counted without it. A value “on a cluster” is a hybrid's on the slab, corrected to the named method on a cluster that is cut from it, and so isn't independent of that hybrid's."], "members": [{"member": "H₂O", "r²SCAN+rVV10": 2.55, "HSE06-D3(BJ)": 2.75, "rev-vdW-DF2": 2.43, "RPBE": 2.88, "ωB97M-V on a cluster": 2.88}, {"member": "none", "r²SCAN+rVV10": 1.96, "HSE06-D3(BJ)": 2.12, "rev-vdW-DF2": 1.92, "RPBE": 2.24, "ωB97M-V on a cluster": 2.17}], "agreement": {"margin": 0.03, "all methods but RPBE and ωB97M-V on a cluster": {"on_each_member's_sign": {"agree": 2, "disagree": 0}, "on_each_pair's_order": {"agree": 1, "disagree": 0}}, "all methods": {"on_each_member's_sign": {"agree": 2, "disagree": 0}, "on_each_pair's_order": {"agree": 1, "disagree": 0}}, "HSE06-D3(BJ) against r²SCAN+rVV10": {"on_each_member's_sign": {"agree": 2, "disagree": 0}, "on_each_pair's_order": {"agree": 1, "disagree": 0}, "mean_difference": 0.18, "mean_absolute_difference_as_percent_of_the_mean_size": 8.0, "mean_absolute_difference_in_changes_between_members_as_percent_of_their_mean_size": 6.8}, "rev-vdW-DF2 against r²SCAN+rVV10": {"on_each_member's_sign": {"agree": 2, "disagree": 0}, "on_each_pair's_order": {"agree": 1, "disagree": 0}, "mean_difference": -0.08, "mean_absolute_difference_as_percent_of_the_mean_size": 3.5, "mean_absolute_difference_in_changes_between_members_as_percent_of_their_mean_size": 13.6}, "RPBE against r²SCAN+rVV10": {"on_each_member's_sign": {"agree": 2, "disagree": 0}, "on_each_pair's_order": {"agree": 1, "disagree": 0}, "mean_difference": 0.305, "mean_absolute_difference_as_percent_of_the_mean_size": 13.5, "mean_absolute_difference_in_changes_between_members_as_percent_of_their_mean_size": 8.5}, "ωB97M-V on a cluster against r²SCAN+rVV10": {"on_each_member's_sign": {"agree": 2, "disagree": 0}, "on_each_pair's_order": {"agree": 1, "disagree": 0}, "mean_difference": 0.27, "mean_absolute_difference_as_percent_of_the_mean_size": 12.0, "mean_absolute_difference_in_changes_between_members_as_percent_of_their_mean_size": 20.3}}}, {"quantity": "the largest rise on the whole way from the reactants to the products, any desorption included, in eV", "methods_and_checks": ["Plane-wave PAW DFT on slabs in VASP 6.6.1, with no zero-point terms. A learned potential proposed the structures, r²SCAN+rVV10 converged them, and any other method is a single point on those. Where 17 saddles from the same search were set against experiments, mostly for small molecules on silicon and metals, r²SCAN+rVV10's energy from the gas was off by 0.38 eV on average (70% of their mean size), and too low in 16. Against seven measured activation energies of eliminations from silanes, halodisilanes and germanes in the gas, r²SCAN+rVV10 with zero-point terms was off by 0.18 eV on average (8%), and missed our mark on the changes between like reactions (0.28 eV off, or about 100% of their mean size). On those molecules ωB97M-V (7%) and CCSD(T) (5%) met our marks. The highest step of one atom's removal didn't predict the measured activation energies of eight whole etches of Si and SiO₂, and missed our mark. Three of those, all by halogens or their atoms, had a stage for which no path to a stable product was found, and the other five were off by 0.8 eV on average (about 80%). These checks, and any counts of repeated searches, are from calculations in our DFT code, another code. The quickest 26 of 28 steps that were searched afresh in both codes had the same sort of outcome, though in one a search found only a part of the path. Their r²SCAN+rVV10 barriers and other energies differed by a mean 0.018 eV (under 2%), and by at most 0.05 eV but for two reaction energies (0.13 and 0.28 eV), whose searches probably found different products. The other 2 weren't compared. RPBE has no dispersion term, so can put a state that dispersion binds, as it does a large adsorbed molecule, far too high. The methods' agreement is therefore also counted without it. A value “on a cluster” is a hybrid's on the slab, corrected to the named method on a cluster that is cut from it, and so isn't independent of that hybrid's."], "members": [{"member": "H₂O", "r²SCAN+rVV10": 2.55, "HSE06-D3(BJ)": 2.75, "rev-vdW-DF2": 2.43, "RPBE": 2.91, "ωB97M-V on a cluster": 2.88}, {"member": "none", "r²SCAN+rVV10": 1.96, "HSE06-D3(BJ)": 2.12, "rev-vdW-DF2": 1.92, "RPBE": 2.3, "ωB97M-V on a cluster": 2.17}], "agreement": {"margin": 0.03, "all methods but RPBE and ωB97M-V on a cluster": {"on_each_member's_sign": {"agree": 2, "disagree": 0}, "on_each_pair's_order": {"agree": 1, "disagree": 0}}, "all methods": {"on_each_member's_sign": {"agree": 2, "disagree": 0}, "on_each_pair's_order": {"agree": 1, "disagree": 0}}, "HSE06-D3(BJ) against r²SCAN+rVV10": {"on_each_member's_sign": {"agree": 2, "disagree": 0}, "on_each_pair's_order": {"agree": 1, "disagree": 0}, "mean_difference": 0.18, "mean_absolute_difference_as_percent_of_the_mean_size": 8.0, "mean_absolute_difference_in_changes_between_members_as_percent_of_their_mean_size": 6.8}, "rev-vdW-DF2 against r²SCAN+rVV10": {"on_each_member's_sign": {"agree": 2, "disagree": 0}, "on_each_pair's_order": {"agree": 1, "disagree": 0}, "mean_difference": -0.08, "mean_absolute_difference_as_percent_of_the_mean_size": 3.5, "mean_absolute_difference_in_changes_between_members_as_percent_of_their_mean_size": 13.6}, "RPBE against r²SCAN+rVV10": {"on_each_member's_sign": {"agree": 2, "disagree": 0}, "on_each_pair's_order": {"agree": 1, "disagree": 0}, "mean_difference": 0.35, "mean_absolute_difference_as_percent_of_the_mean_size": 15.5, "mean_absolute_difference_in_changes_between_members_as_percent_of_their_mean_size": 3.4}, "ωB97M-V on a cluster against r²SCAN+rVV10": {"on_each_member's_sign": {"agree": 2, "disagree": 0}, "on_each_pair's_order": {"agree": 1, "disagree": 0}, "mean_difference": 0.27, "mean_absolute_difference_as_percent_of_the_mean_size": 12.0, "mean_absolute_difference_in_changes_between_members_as_percent_of_their_mean_size": 20.3}}}, {"quantity": "the saddle's energy from the gas, in eV", "methods_and_checks": ["Plane-wave PAW DFT on slabs in VASP 6.6.1, with no zero-point terms. A learned potential proposed the structures, r²SCAN+rVV10 converged them, and any other method is a single point on those. Where 17 saddles from the same search were set against experiments, mostly for small molecules on silicon and metals, r²SCAN+rVV10's energy from the gas was off by 0.38 eV on average (70% of their mean size), and too low in 16. Against seven measured activation energies of eliminations from silanes, halodisilanes and germanes in the gas, r²SCAN+rVV10 with zero-point terms was off by 0.18 eV on average (8%), and missed our mark on the changes between like reactions (0.28 eV off, or about 100% of their mean size). On those molecules ωB97M-V (7%) and CCSD(T) (5%) met our marks. The highest step of one atom's removal didn't predict the measured activation energies of eight whole etches of Si and SiO₂, and missed our mark. Three of those, all by halogens or their atoms, had a stage for which no path to a stable product was found, and the other five were off by 0.8 eV on average (about 80%). These checks, and any counts of repeated searches, are from calculations in our DFT code, another code. The quickest 26 of 28 steps that were searched afresh in both codes had the same sort of outcome, though in one a search found only a part of the path. Their r²SCAN+rVV10 barriers and other energies differed by a mean 0.018 eV (under 2%), and by at most 0.05 eV but for two reaction energies (0.13 and 0.28 eV), whose searches probably found different products. The other 2 weren't compared. RPBE has no dispersion term, so can put a state that dispersion binds, as it does a large adsorbed molecule, far too high. The methods' agreement is therefore also counted without it. A value “on a cluster” is a hybrid's on the slab, corrected to the named method on a cluster that is cut from it, and so isn't independent of that hybrid's."], "members": [{"member": "H₂O", "r²SCAN+rVV10": 2.01, "HSE06-D3(BJ)": 2.27, "rev-vdW-DF2": 1.95, "RPBE": 2.91, "ωB97M-V on a cluster": 2.41}, {"member": "none", "r²SCAN+rVV10": 1.84, "HSE06-D3(BJ)": 2.01, "rev-vdW-DF2": 1.81, "RPBE": 2.3, "ωB97M-V on a cluster": 2.06}], "agreement": {"margin": 0.03, "all methods but RPBE and ωB97M-V on a cluster": {"on_each_member's_sign": {"agree": 2, "disagree": 0}, "on_each_pair's_order": {"agree": 1, "disagree": 0}}, "all methods": {"on_each_member's_sign": {"agree": 2, "disagree": 0}, "on_each_pair's_order": {"agree": 1, "disagree": 0}}, "HSE06-D3(BJ) against r²SCAN+rVV10": {"on_each_member's_sign": {"agree": 2, "disagree": 0}, "on_each_pair's_order": {"agree": 1, "disagree": 0}, "mean_difference": 0.215, "mean_absolute_difference_as_percent_of_the_mean_size": 11.2, "mean_absolute_difference_in_changes_between_members_as_percent_of_their_mean_size": 52.9}, "rev-vdW-DF2 against r²SCAN+rVV10": {"on_each_member's_sign": {"agree": 2, "disagree": 0}, "on_each_pair's_order": {"agree": 1, "disagree": 0}, "mean_difference": -0.045, "mean_absolute_difference_as_percent_of_the_mean_size": 2.3, "mean_absolute_difference_in_changes_between_members_as_percent_of_their_mean_size": 17.6}, "RPBE against r²SCAN+rVV10": {"on_each_member's_sign": {"agree": 2, "disagree": 0}, "on_each_pair's_order": {"agree": 1, "disagree": 0}, "mean_difference": 0.68, "mean_absolute_difference_as_percent_of_the_mean_size": 35.3, "mean_absolute_difference_in_changes_between_members_as_percent_of_their_mean_size": 258.8}, "ωB97M-V on a cluster against r²SCAN+rVV10": {"on_each_member's_sign": {"agree": 2, "disagree": 0}, "on_each_pair's_order": {"agree": 1, "disagree": 0}, "mean_difference": 0.31, "mean_absolute_difference_as_percent_of_the_mean_size": 16.1, "mean_absolute_difference_in_changes_between_members_as_percent_of_their_mean_size": 105.9}}}, {"quantity": "the adsorption energy, in eV", "methods_and_checks": ["Plane-wave PAW DFT on slabs in VASP 6.6.1, with no zero-point terms. A learned potential proposed the structures, r²SCAN+rVV10 converged them, and any other method is a single point on those. Where 17 saddles from the same search were set against experiments, mostly for small molecules on silicon and metals, r²SCAN+rVV10's energy from the gas was off by 0.38 eV on average (70% of their mean size), and too low in 16. Against seven measured activation energies of eliminations from silanes, halodisilanes and germanes in the gas, r²SCAN+rVV10 with zero-point terms was off by 0.18 eV on average (8%), and missed our mark on the changes between like reactions (0.28 eV off, or about 100% of their mean size). On those molecules ωB97M-V (7%) and CCSD(T) (5%) met our marks. The highest step of one atom's removal didn't predict the measured activation energies of eight whole etches of Si and SiO₂, and missed our mark. Three of those, all by halogens or their atoms, had a stage for which no path to a stable product was found, and the other five were off by 0.8 eV on average (about 80%). These checks, and any counts of repeated searches, are from calculations in our DFT code, another code. The quickest 26 of 28 steps that were searched afresh in both codes had the same sort of outcome, though in one a search found only a part of the path. Their r²SCAN+rVV10 barriers and other energies differed by a mean 0.018 eV (under 2%), and by at most 0.05 eV but for two reaction energies (0.13 and 0.28 eV), whose searches probably found different products. The other 2 weren't compared. RPBE has no dispersion term, so can put a state that dispersion binds, as it does a large adsorbed molecule, far too high. The methods' agreement is therefore also counted without it. A value “on a cluster” is a hybrid's on the slab, corrected to the named method on a cluster that is cut from it, and so isn't independent of that hybrid's."], "members": [{"member": "H₂O", "r²SCAN+rVV10": -0.54, "HSE06-D3(BJ)": -0.47, "rev-vdW-DF2": -0.48, "RPBE": 0.03, "ωB97M-V on a cluster": -0.47}, {"member": "none", "r²SCAN+rVV10": -0.12, "HSE06-D3(BJ)": -0.11, "rev-vdW-DF2": -0.11, "RPBE": 0.06, "ωB97M-V on a cluster": -0.11}], "agreement": {"margin": 0.03, "all methods but RPBE and ωB97M-V on a cluster": {"on_each_member's_sign": {"agree": 2, "disagree": 0}, "on_each_pair's_order": {"agree": 1, "disagree": 0}}, "all methods": {"on_each_member's_sign": {"agree": 0, "disagree": 1, "too_close_to_tell": 1}, "on_each_pair's_order": {"agree": 0, "disagree": 0, "too_close_to_tell": 1}}, "HSE06-D3(BJ) against r²SCAN+rVV10": {"on_each_member's_sign": {"agree": 2, "disagree": 0}, "on_each_pair's_order": {"agree": 1, "disagree": 0}, "mean_difference": 0.04, "mean_absolute_difference_as_percent_of_the_mean_size": 12.1, "mean_absolute_difference_in_changes_between_members_as_percent_of_their_mean_size": 14.3}, "rev-vdW-DF2 against r²SCAN+rVV10": {"on_each_member's_sign": {"agree": 2, "disagree": 0}, "on_each_pair's_order": {"agree": 1, "disagree": 0}, "mean_difference": 0.035, "mean_absolute_difference_as_percent_of_the_mean_size": 10.6, "mean_absolute_difference_in_changes_between_members_as_percent_of_their_mean_size": 11.9}, "RPBE against r²SCAN+rVV10": {"on_each_member's_sign": {"agree": 0, "disagree": 1, "too_close_to_tell": 1}, "on_each_pair's_order": {"agree": 0, "disagree": 0, "too_close_to_tell": 1}, "mean_difference": 0.375, "mean_absolute_difference_as_percent_of_the_mean_size": 113.6, "mean_absolute_difference_in_changes_between_members_as_percent_of_their_mean_size": 92.9}, "ωB97M-V on a cluster against r²SCAN+rVV10": {"on_each_member's_sign": {"agree": 2, "disagree": 0}, "on_each_pair's_order": {"agree": 1, "disagree": 0}, "mean_difference": 0.04, "mean_absolute_difference_as_percent_of_the_mean_size": 12.1, "mean_absolute_difference_in_changes_between_members_as_percent_of_their_mean_size": 14.3}}}, {"quantity": "the reaction energy, in eV", "methods_and_checks": ["Plane-wave PAW DFT on slabs in VASP 6.6.1, with no zero-point terms. A learned potential proposed the structures, r²SCAN+rVV10 converged them, and any other method is a single point on those. Where 17 saddles from the same search were set against experiments, mostly for small molecules on silicon and metals, r²SCAN+rVV10's energy from the gas was off by 0.38 eV on average (70% of their mean size), and too low in 16. Against seven measured activation energies of eliminations from silanes, halodisilanes and germanes in the gas, r²SCAN+rVV10 with zero-point terms was off by 0.18 eV on average (8%), and missed our mark on the changes between like reactions (0.28 eV off, or about 100% of their mean size). On those molecules ωB97M-V (7%) and CCSD(T) (5%) met our marks. The highest step of one atom's removal didn't predict the measured activation energies of eight whole etches of Si and SiO₂, and missed our mark. Three of those, all by halogens or their atoms, had a stage for which no path to a stable product was found, and the other five were off by 0.8 eV on average (about 80%). These checks, and any counts of repeated searches, are from calculations in our DFT code, another code. The quickest 26 of 28 steps that were searched afresh in both codes had the same sort of outcome, though in one a search found only a part of the path. Their r²SCAN+rVV10 barriers and other energies differed by a mean 0.018 eV (under 2%), and by at most 0.05 eV but for two reaction energies (0.13 and 0.28 eV), whose searches probably found different products. The other 2 weren't compared. RPBE has no dispersion term, so can put a state that dispersion binds, as it does a large adsorbed molecule, far too high. The methods' agreement is therefore also counted without it. A value “on a cluster” is a hybrid's on the slab, corrected to the named method on a cluster that is cut from it, and so isn't independent of that hybrid's. A relay comes back unchanged, so it can't change this energy. Any differences here only show which forms of the surface and the product each case's search found."], "members": [{"member": "H₂O", "r²SCAN+rVV10": 0.9, "HSE06-D3(BJ)": 1.04, "rev-vdW-DF2": 0.91, "RPBE": 1.34, "ωB97M-V on a cluster": 0.93}, {"member": "none", "r²SCAN+rVV10": 0.9, "HSE06-D3(BJ)": 1.04, "rev-vdW-DF2": 0.91, "RPBE": 1.34, "ωB97M-V on a cluster": 0.94}], "agreement": {"margin": 0.03, "all methods but RPBE and ωB97M-V on a cluster": {"on_each_member's_sign": {"agree": 2, "disagree": 0}, "on_each_pair's_order": {"agree": 0, "disagree": 0, "too_close_to_tell": 1}}, "all methods": {"on_each_member's_sign": {"agree": 2, "disagree": 0}, "on_each_pair's_order": {"agree": 0, "disagree": 0, "too_close_to_tell": 1}}, "HSE06-D3(BJ) against r²SCAN+rVV10": {"on_each_member's_sign": {"agree": 2, "disagree": 0}, "on_each_pair's_order": {"agree": 0, "disagree": 0, "too_close_to_tell": 1}, "mean_difference": 0.14, "mean_absolute_difference_as_percent_of_the_mean_size": 15.6, "mean_absolute_difference_in_changes_between_members_as_percent_of_their_mean_size": null}, "rev-vdW-DF2 against r²SCAN+rVV10": {"on_each_member's_sign": {"agree": 2, "disagree": 0}, "on_each_pair's_order": {"agree": 0, "disagree": 0, "too_close_to_tell": 1}, "mean_difference": 0.01, "mean_absolute_difference_as_percent_of_the_mean_size": 1.1, "mean_absolute_difference_in_changes_between_members_as_percent_of_their_mean_size": null}, "RPBE against r²SCAN+rVV10": {"on_each_member's_sign": {"agree": 2, "disagree": 0}, "on_each_pair's_order": {"agree": 0, "disagree": 0, "too_close_to_tell": 1}, "mean_difference": 0.44, "mean_absolute_difference_as_percent_of_the_mean_size": 48.9, "mean_absolute_difference_in_changes_between_members_as_percent_of_their_mean_size": null}, "ωB97M-V on a cluster against r²SCAN+rVV10": {"on_each_member's_sign": {"agree": 2, "disagree": 0}, "on_each_pair's_order": {"agree": 0, "disagree": 0, "too_close_to_tell": 1}, "mean_difference": 0.035, "mean_absolute_difference_as_percent_of_the_mean_size": 3.9, "mean_absolute_difference_in_changes_between_members_as_percent_of_their_mean_size": null}}}]}